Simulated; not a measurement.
{"formula": "Ni2Pt", "space_group": "Cm", "property": "band gap", "method": {"name": "HSE06, without phonons or spin–orbit coupling", "program": "dft", "known_error": "In our tests HSE06 closed several narrow gaps, of up to 0.3 eV, and an optical one of 0.75 eV. A zero can also be false where the real crystal has a lower symmetry."}, "notes": ["The remaining notes are on the crystal's structure and ground state.", "r²SCAN can give a metal moments that are too large, or that the real one lacks, and can choose the wrong order."], "structure": {"cell": {"a": 9.482, "b": 2.664, "c": 6.152, "beta": 104.88}, "sites": [["Ni", "2a", 0, 0, 0], ["Ni", "2a", 0.0587, 0, 0.6175], ["Ni", "2a", 0.3394, 0, 0.6717], ["Ni", "2a", 0.6758, 0, 0.3512], ["Pt", "2a", 0.4003, 0, 0.2949], ["Pt", "2a", 0.716, 0, 0.9388]], "relaxed_in": "r²SCAN", "starting_structure": "a calculated one from the Alexandria database"}, "values": {"band_gap_eV": 0.0}, "ground_state": {"method": "r²SCAN", "program": "dft", "energy_above_hull_meV_per_atom": 82, "band_gap_eV": 0.0, "band_gap_with_spin_orbit_eV": 0.0, "magnetic_order": "ferromagnetic"}, "notes_on_the_results": {"notes": ["Neither spin has a gap at the Fermi level in HSE06.", "The remaining notes are on the crystal's structure and ground state.", "Another structure of this formula, one from Alexandria in space group Cmcm, lies 75 meV per atom below the crystal."]}, "run_times": {"this_property": ["HSE06 single point with band energies (6 atoms, 225 k-points, bands at 15 k-points, spin-polarised): 2.4 min on 16 vCPUs (Intel Xeon).", "HSE06 single point (6 atoms, 225 k-points, spin-polarised): 2.4 min on 16 vCPUs (Intel Xeon).", "Together these used 76 vCPU-minutes."]}}